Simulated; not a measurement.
{"formula": "YZrFe10", "space_group": "Pmmm", "property": "orbital make-up of the electronic states", "method": {"name": "r²SCAN, with Löwdin's projections of the states", "program": "our DFT code", "known_error": "In our tests on 61 crystals, our DFT code and VASP agreed within 0.05 eV on a centre and 1 point on a share nine times in ten, but another choice of orbitals often changes a share by 10 to 60% of itself, and typically moves a centre by 0.1 eV, or by 0.3 for an early metal's d and 0.7 for a metal's p."}, "notes": ["Our DFT code projects the states on free atoms' orbitals, made orthogonal by Löwdin's method, and our own script averages over energy, so counts and shares are approximate.", "A shell's centre is the mean energy of the middle 80% of its filled states, over all its element's atoms, and its marks are the means around their 10% and 90% points. Its count includes its share of the bonds, so a formally empty shell has one too.", "Energies are from the Fermi level, and states are counted down to −12 eV, or −17 for Y 4d and Zr 4d. A shell may have gaps between its marks, so its centre is a mean and needn't be a level. Weight in a distant band can pull a mark far out, and the centre too.", "Densities of states are of both spins, and are converged to about 5%, except beside narrow peaks and in dips. Those at the Fermi level are averaged over about 0.1 eV, so beside a steep edge they take in its tail.", "The rest of the states lies in shells that aren't named, such as most elements' outer s, or in no orbital, as between the atoms. Most metals' empty p shells aren't projected on, so their neighbours' counts and shares take in part of that weight.", "The d shell of Y is wide enough to take in part of the neighbours' states, so its weight in the filled states and at the Fermi level can be too high.", "The remaining notes are on the crystal's structure and ground state.", "r²SCAN puts the magnetic metals Cr, Fe and Co too low in energy beside many of their compounds, so one that has been made can seem unstable, most of all where that element is among its competing phases.", "r²SCAN can give a metal moments that are too large, or that the real one lacks, and can choose the wrong order."], "structure": {"cell": {"a": 3.971, "b": 4.994, "c": 8.711}, "sites": [["Y", "1a", 0, 0, 0], ["Zr", "1g", 0, 0.5, 0.5], ["Fe", "1d", 0.5, 0, 0.5], ["Fe", "1f", 0.5, 0.5, 0], ["Fe", "2q", 0, 0, 0.3382], ["Fe", "2r", 0, 0.5, 0.1756], ["Fe", "4v", 0.5, 0.2522, 0.2557]], "relaxed_in": "r²SCAN", "starting_structure": "a calculated one, made by putting other elements into a structure from the Materials Project or the Crystallography Open Database and relaxing it with the learned potential PET-OMat"}, "values": {"filled_shells": {"Y 4d": {"electrons_per_atom": 2.3, "centre_eV": -2.21, "lower_mark_eV": -4.6, "upper_mark_eV": -0.5}, "Zr 4d": {"electrons_per_atom": 3.1, "centre_eV": -2.33, "lower_mark_eV": -4.5, "upper_mark_eV": -0.6}, "Fe 3d": {"electrons_per_atom": 6.8, "centre_eV": -2.41, "lower_mark_eV": -4.3, "upper_mark_eV": -0.7}}, "states_at_the_fermi_level_per_eV_per_atom": 0.57, "mean_states_per_eV_per_atom_in_ranges_from_the_fermi_level": {"−1.5 to 0 eV": 1.28, "−0.3 to 0 eV": 0.7, "0 to 0.3 eV": 0.57, "0 to 1.5 eV": 0.71}, "shares_at_the_fermi_level_percent": {"Fe 3d": 68, "Zr 4d": 6, "Y 4d": 6, "the rest": 20}, "states_at_the_fermi_level_per_eV_per_atom_of_its_element": {"Y 4d": 0.38, "Zr 4d": 0.41, "Fe 3d": 0.47}}, "ground_state": {"method": "r²SCAN", "program": "our DFT code", "energy_above_hull_meV_per_atom": 59, "magnetic_order": "ferrimagnetic"}, "notes_on_the_results": {"notes": ["Within 1.5 eV of the Fermi level the density of states, per eV and atom and averaged over about 0.1 eV, is highest (1.83) at −0.95 eV. Within 1.5 eV of the Fermi level it is lowest (0.49) at +0.55 eV."]}, "run_times": {"this_property": ["Our DFT code, r²SCAN single point with density of states (12 atoms, 252 k-points, 1,768-point k-mesh for the density of states, spin-polarised): 42 s on 16 vCPUs (AMD EPYC)."]}}